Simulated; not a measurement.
{"formula": "V12CrGe3", "space_group": "Pmmm", "property": "magnetocrystalline anisotropy and orbital moments", "method": {"name": "r²SCAN with spin–orbit coupling, in the projected form, by second variation, summed by tetrahedra", "program": "dft", "known_error": "On 20 ferromagnetic metals in our tests, given their measured structures and orders, it had the measured easy direction for 16 and the anisotropy constant within a factor of two for 10, but another order can reverse its sign. r²SCAN has no unique form for spins that can tilt. On 60 random magnets with small cells, in the DFT code but with smearing, older PAW data and coarser k-meshes, the spin–orbit part in its multicollinear form, which we trust less, differed from the projected form's by a median of 21%, and had the other sign for 6. In the projected form, second variation came within 10% of self-consistent runs for 56 of the 58 of those that had both."}, "notes": ["The anisotropy is for 0 K, and includes the dipolar energy. We haven't tested the orbital moments against measurements.", "An element's sites are numbered as they come in the structure.", "The remaining notes are on the crystal's structure and ground state.", "r²SCAN puts the magnetic metals Cr, Fe and Co too low in energy beside many of their compounds, so one that has been made can seem unstable, most of all where that element is among its competing phases.", "r²SCAN can give a metal moments that are too large, or that the real one lacks, and can choose the wrong order."], "values": {"anisotropy_constant_MJ_per_m3": 0.0092, "anisotropy_energy_meV_per_magnetic_atom": 0.012, "easy_axis": "b", "hard_axis": "a", "direction_is_clear_of_the_k_point_error": true, "spin_magnetisation_T": 0.06, "orbital_moments_μB": {"spins along b": {"V1": -0.007, "V2": -0.004, "V3": -0.002, "V5": -0.004, "Cr": -0.013}, "spins along c": {"V1": -0.003, "V2": -0.002, "V3": -0.003, "V5": -0.006, "Cr": -0.012}}}, "structure": {"cell": {"a": 4.715, "b": 4.738, "c": 9.443}, "sites": [["V", "2i", 0.2563, 0, 0], ["V", "2j", 0.2505, 0, 0.5], ["V", "2r", 0, 0.5, 0.1193], ["V", "2r", 0, 0.5, 0.372], ["V", "4v", 0.5, 0.2572, 0.246], ["Cr", "1f", 0.5, 0.5, 0], ["Ge", "1h", 0.5, 0.5, 0.5], ["Ge", "2q", 0, 0, 0.2504]], "relaxed_in": "r²SCAN", "starting_structure": "a calculated one from the Alexandria database"}, "ground_state": {"method": "r²SCAN", "program": "dft", "energy_above_hull_meV_per_atom": 5, "magnetic_order": "ferrimagnetic"}, "notes_on_the_results": {"notes": ["Spin–orbit coupling is added to the collinear state by second variation. In r²SCAN the spin moments within atomic spheres are V1 0.22, V2 0.07, V3 0.21, V5 0.25, Cr −1.39 μB.", "The easiest direction is b. Spins along c cost 0.0121 meV per magnetic atom more, and along a, the hardest, 0.0147. The barrier between the first two is K = 0.0092 MJ/m³, to within about 0.0019 from the k-points and how they are summed.", "In meV per magnetic atom, the energy along c less that along b is made of +0.0117 from spin–orbit coupling in second variation with smearing, −0.0034 from removing the smearing and +0.0038 from the dipolar fields between the atoms (without a sample's shape). Half the change in each element's spin–orbit energy is V +0.0075, Cr +0.0032, Ge +0.0010. That splits what two elements cause together equally between them, and would add up to the first part if second order were exact.", "Orbital moments are means over a site's atoms, projected on orthogonalised (Löwdin) atomic orbitals, in second variation, and positive where parallel to the atom's spin.", "The anisotropy field 2|K|/M would be 0.368 T and the hardness 1.72, but no field, magnetic hardness or energy product is given as a value where μ₀M is under 0.2 T.", "The dipolar part is summed over the spin density of the run without spin–orbit coupling. It leaves out each atom's field on itself, taking an atom to be all the points that lie nearest to it. With touching spheres as the atoms, it would be +0.0036 meV per magnetic atom, in place of +0.0038.", "In its projected form, r²SCAN sees the spin density only along the direction that is being tested, so a tilt of the spins away from that direction has no exchange field.", "The finest k-mesh has 1,728 points. The directions' energies are summed on it by tetrahedra, which have no smearing but converge more slowly with the k-mesh. The density, the spin and orbital moments and the elements' shares have a Gaussian smearing of 0.1 eV. The PAW data and the cutoff, of 528 eV, are the defaults of the DFT code."]}, "run_times": {"this_property": ["r²SCAN single point (16 atoms, 216 k-points, spin-polarised): 47 s on 8 vCPUs (Intel Xeon).", "NumPy and SciPy, dipolar sum over the spin density: 7 s on 8 vCPUs (Intel Xeon).", "r²SCAN single point with force-theorem magnetic anisotropy, continued from the converged state (16 atoms, 216 k-points, 1,728-point k-mesh for the non-self-consistent bands, spin-polarised): 5.6 min on 8 vCPUs (Intel Xeon).", "Together these used 52 vCPU-minutes."]}}